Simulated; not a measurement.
{"formula": "OsO2", "space_group": "P4_2/mnm", "property": "relaxed structure and ground state", "method": {"name": "LDA", "program": "dft", "in_general": "The crystal is relaxed with density functional theory in a plane-wave PAW code, using LDA, the local density approximation, with spin. DFT starts from a learned potential's guess (PET-MAD or PET-OMat) where that lies near the starting structure, and from the starting structure too where the guess goes far. A few collinear magnetic orders are tried wherever a moment survives, and the relaxation keeps the starting symmetry unless such an order lowers it. All this is at 0 K, for perfectly ordered crystals, without zero-point energy, spin–orbit coupling, a Hubbard U or long-range dispersion forces.", "caveats": ["Its PAW files were made for PBE, and in tests two programs' LDA formation energies typically differed by 0.01 eV per atom, and by 0.02 in oxides."]}, "structure": {"cell": {"a": 4.419, "c": 3.164}, "sites": [["Os", "2a", 0, 0, 0], ["O", "4f", 0.3091, 0.3091, 0]], "relaxed_in": "LDA", "starting_structure": "a measured one from the Crystallography Open Database", "before_relaxation": {"space_group": "P4_2/mnm", "cell": {"a": 4.5, "c": 3.184}, "sites": [["Os", "2a", 0, 0, 0], ["O", "4f", 0.3081, 0.3081, 0]]}}, "values": {"volume_Å3_per_atom": 10.3, "density_g_per_cm3": 11.95, "formation_energy_eV_per_atom": -1.271, "band_gap_eV": 0.0, "magnetic_order": "none"}, "measured": ["Measured at an unlisted temperature: a = 4.500 Å and c = 3.184 Å (Baur and Khan, Acta Crystallographica B, 1971; COD 9007542). The relaxed volume is 4.2% smaller. In the measured cell, the relaxed fractional coordinates put every atom within 0.01 Å of its measured place."], "notes_on_the_results": {"notes": ["Relaxed OsO₂: space group P4_2/mnm, 6 atoms in the primitive cell, 10.30 Å³ per atom, 11.95 g/cm³", "Neighbours: Os has 6 O (2 at 1.93 and 4 at 1.98 Å) [OsO₆ octahedron, angles 74 to 106°]. O has 3 Os (1 at 1.93 and 2 at 1.98 Å). The shortest Os–Os distance is 3.16 Å.", "Formation energy: −1.271 eV per atom, from hcp Os (space group P6_3/mmc) and O₂ molecules.", "Magnetism: no moments. No lower state came from starting with parallel or opposed spins.", "Band gap (LDA): none, so it is a metal. The density of states at the Fermi level, averaged over about 0.1 eV, is 0.46 per eV per atom."]}, "run_times": {"this_calculation": ["LDA single point, 13 runs: from 3 s (6 atoms, 300 k-points, light settings) to 7 s (12 atoms, 160 k-points, spin-polarised, light settings) on 4 vCPUs (AMD EPYC), summing to 56 s.", "LDA relaxation (6 atoms, 588 k-points, 6 steps): 6 s on 4 vCPUs (AMD EPYC).", "LDA single point with band energies (6 atoms, 686 k-points, bands at 328 k-points): 6 s on 4 vCPUs (AMD EPYC).", "Together these used 4.5 vCPU-minutes."]}}